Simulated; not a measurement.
{"formula": "RbTlHgTe2", "space_group": "P2/c", "property": "orbital make-up of the electronic states", "method": {"name": "r²SCAN+rVV10, with Löwdin's projections of the states", "program": "our DFT code", "known_error": "In our tests on 61 crystals, our DFT code and VASP agreed within 0.05 eV on a centre and 1 point on a share nine times in ten, but another choice of orbitals often changes a share by 10 to 60% of itself, and typically moves a centre by 0.1 eV, or by 0.3 for an early metal's d and 0.7 for a metal's p."}, "notes": ["Our DFT code projects the states on free atoms' orbitals, made orthogonal by Löwdin's method, and our own script averages over energy, so counts and shares are approximate.", "A shell's centre is the mean energy of the middle 80% of its filled states, over all its element's atoms, and its marks are the means around their 10% and 90% points. Its count includes its share of the bonds, so a formally empty shell has one too.", "Energies are from the valence-band top, and states are counted down to −17 eV. A shell may have gaps between its marks, so its centre is a mean and needn't be a level. Weight in a distant band can pull a mark far out, and the centre too.", "The shares of the highest filled and the lowest empty state are means over any states that are degenerate with them. Those within 0.3 eV can differ, since a flatter band nearby can outweigh that state.", "The rest of the states lies in shells that aren't named, such as most elements' outer s, or in no orbital, as between the atoms. Most metals' empty p shells aren't projected on, so their neighbours' counts and shares take in part of that weight.", "These states are calculated without spin–orbit coupling, which would split Hg 5d, Rb 4p, Te 5p and Tl 6p.", "The remaining notes are on the crystal's structure and ground state.", "Without spin–orbit coupling, a narrow gap in r²SCAN+rVV10 of a compound of Sb, Te, Hg or Tl can be too wide as well as too narrow."], "values": {"filled_shells": {"Rb 4p": {"electrons_per_atom": 6.0, "centre_eV": -11.56, "lower_mark_eV": -11.8, "upper_mark_eV": -11.3}, "Tl 6s": {"electrons_per_atom": 1.9, "centre_eV": -5.11, "lower_mark_eV": -7.3, "upper_mark_eV": -0.9}, "Tl 6p": {"electrons_per_atom": 1.4, "centre_eV": null, "lower_mark_eV": null, "upper_mark_eV": -1.0}, "Hg 5d": {"electrons_per_atom": 9.9, "centre_eV": -7.3, "lower_mark_eV": -7.6, "upper_mark_eV": -6.9}, "Te 5s": {"electrons_per_atom": 1.8, "centre_eV": -10.66, "lower_mark_eV": -11.8, "upper_mark_eV": -7.4}, "Te 5p": {"electrons_per_atom": 4.7, "centre_eV": -1.84, "lower_mark_eV": -4.6, "upper_mark_eV": -0.7}}, "shares_within_0.3_eV_of_the_valence_band_top_percent": {"Te 5p": 75, "Tl 6s": 16, "Tl 6p": 4, "Hg 5d": 1, "the rest": 4}, "shares_within_0.3_eV_of_the_conduction_band_bottom_percent": {"Te 5p": 43, "Tl 6p": 10, "Te 5s": 6, "Hg 5d": 2, "Tl 6s": 1, "the rest": 37}, "shares_of_the_highest_filled_state_percent": {"Te 5p": 78, "Tl 6s": 15, "Tl 6p": 5, "the rest": 2}, "shares_of_the_lowest_empty_state_percent": {"Te 5p": 40, "Tl 6p": 19, "Te 5s": 7, "Hg 5d": 3, "the rest": 31}}, "structure": {"cell": {"a": 8.044, "b": 6.316, "c": 7.537, "beta": 96.51}, "sites": [["Rb", "2e", 0, 0.2381, 0.25], ["Tl", "2f", 0.5, 0.071, 0.25], ["Hg", "2b", 0.5, 0.5, 0], ["Te", "4g", 0.2415, 0.2759, 0.8452]], "relaxed_in": "r²SCAN+rVV10", "starting_structure": "a calculated one from the Alexandria database"}, "ground_state": {"method": "r²SCAN+rVV10", "program": "our DFT code", "energy_above_hull_meV_per_atom": 61, "magnetic_order": "none"}, "notes_on_the_results": {"notes": ["Part of Tl 6p lies far down, among the s bands, which pull its lower mark down to −10.3 eV, and can pull its centre too, which comes out at −3.35 eV, so neither is given as a value.", "The highest energy at which Rb 4p holds most of the states is −11.51 eV, with no empty range between that and the next filled states."]}, "run_times": {"this_property": ["Our DFT code, r²SCAN+rVV10 single point with density of states (10 atoms, 4×4×4 k-mesh, 504-point k-mesh for the density of states): 54 s on 16 vCPUs (Intel Xeon)."]}}